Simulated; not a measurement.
{"formula": "Sr3Au2", "space_group": "R-3", "property": "surface energy and work function", "of": {"face": "(1 0 -1 1)", "termination": "Au, with Sr at 0.10 Å beneath it as cut"}, "method": {"name": "r²SCAN on a slab", "program": "dft", "known_error": "In our r²SCAN tests, work functions were 0.2 eV too low on average and up to 0.7 (37 faces of 16 crystals), and five elements' mean surface energies within 21% of measurement; compounds' are untested."}, "notes": ["The surface stress is rough: in our test on one face of a metal, it went from 0.8 to 1.9 N/m with the mesh and the thickness.", "The cut breaks 12.2 Sr–Au (3.20 to 3.65 Å), 6.1 Sr–Sr (3.88 to 4.04 Å) and 1.5 Au–Au (3.18 Å) bonds per nm², for the two new faces together.", "The slab is bare and stoichiometric. A learned potential (PET-OMat) chose its cut and starting positions, from which r²SCAN relaxed it. A reconstruction may have been missed, and no other thickness was tried.", "The values leave out spin–orbit coupling."], "values": {"surface_energy_J_per_m2": 0.47, "work_function_eV": 2.71, "tensile_surface_stress_averaged_over_directions_N_per_m": 0.1, "outer_atoms_move_out_from_slab_middle_A": {"Au": -0.25}}, "structure": {"cell": {"a": 9.653, "c": 18.552}, "sites": [["Sr", "3a", 0, 0, 0], ["Sr", "6c", 0, 0, 0.2006], ["Sr", "18f", 0.0115, 0.2624, 0.5931], ["Au", "18f", 0.0239, 0.6115, 0.5673]], "relaxed_in": "r²SCAN", "starting_structure": "a measured one from the Crystallography Open Database", "slab": {"atoms": 30, "thickness_A": 15.2, "surface_cell": {"a": 8.32, "b": 8.32, "gamma": 109.1}}}, "ground_state": {"method": "r²SCAN", "program": "dft", "energy_above_hull_meV_per_atom": 0, "magnetic_order": "none"}, "run_times": {"this_property": ["The learned potential PET-OMat, first guess at the structure, which DFT may not use (15 atoms): 8 s on 4 vCPUs (Intel Xeon).", "The learned potential PET-OMat, screening and relaxations of candidate slabs, 3 runs (at most 112 atoms): from 39 s (1 face) to 3.4 min (15 faces) on 16 vCPUs, summing to 4.8 min.", "r²SCAN relaxation in a fixed cell, 3 runs (cell with vacuum): from 69 s (30 atoms, 25 k-points, 4 steps) to 2.5 min (60 atoms, 8 k-points, 4 steps) on 16 vCPUs (AMD EPYC), summing to 5.8 min.", "r²SCAN single point, 5 runs: from 83 s (30 atoms, 49 k-points, cell with vacuum) to 4.2 min (60 atoms, 18 k-points, cell with vacuum) on 16 vCPUs, summing to 11 min.", "r²SCAN single point (15 atoms, 441 k-points): 3.5 min on 4 vCPUs (AMD EPYC).", "Together these used 6.0 vCPU-hours.", "These runs were for 3 cuts of its faces together."]}}